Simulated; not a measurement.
{"formula": "CoAs3", "space_group": "Im-3", "property": "the elastic constants, and the bulk, shear and Young's moduli", "method": {"name": "small strains, starting from the crystal as relaxed in rVV10", "program": "VASP 6.6.1", "run_in": "rVV10", "as_run": ["VASP strained the relaxed crystal, in rVV10."], "in_general": "The cell is strained slightly along each independent direction, its atoms are relaxed, and the elastic constants are read from the stresses, in the ground state's own method and magnetic order. The moduli are Hill's means for a dense polycrystal at 0 K. They say how a perfect crystal gives at first, and nothing of when it yields or breaks. Our DFT code, VASP or ABINIT gives the forces and stresses, and our own scripts fit the constants to them. Outside our DFT code they also relax the atoms, and they correct VASP's stress for its cutoff."}, "notes": ["VASP strained the relaxed crystal, in rVV10."], "structure": {"cell": {"a": 8.367}, "sites": [["Co", "8c", 0.25, 0.25, 0.25], ["As", "24g", 0, 0.1511, 0.3409]], "relaxed_in": "rVV10", "starting_structure": "a measured one from the Crystallography Open Database"}, "values": {"bulk_modulus_in_GPa": 104, "shear_modulus_in_GPa": 77, "Young's_modulus_in_GPa": 186}, "notes_on_the_results": {"notes": ["Elastic constants in GPa (atoms relaxed under strains of about 2%): C₁₁ = 222, C₁₂ = 45.1, C₄₄ = 70.9.", "A polycrystal, by Hill's mean: bulk modulus 104 GPa, shear modulus 77.5 GPa, Young's modulus 186 GPa, Poisson's ratio 0.20."]}, "run_times": {"this_calculation": ["The learned potential PET-OMat, finite-difference Hessian to precondition DFT's relaxation, 2 runs (16 atoms): 9 s each on 4 vCPUs (AMD EPYC).", "VASP, rVV10 relaxation in a fixed cell for the elastic constants, 2 runs (16 atoms, 8×8×8 k-mesh, 3 steps): 31 to 32 min each on 32 vCPUs.", "Together these used 33 vCPU-hours."]}}